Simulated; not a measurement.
{"formula": "Cs2KCrBr6", "space_group": "Fm-3m", "property": "orbital make-up of the electronic states", "method": {"name": "r²SCAN+U+rVV10 (U = 1 eV on Cr), with Löwdin's projections of the states", "program": "our DFT code", "known_error": "In our tests on eleven compounds of Cr to Ni, VASP's U, which acts on other orbitals than our DFT code's, gave the d states 1 to 9 points more of the valence edge, in one made the lowest empty state another band's, and moved the d states' centre up by up to 0.4 eV and the anion's p down by up to 0.6 in the five where those were compared, while another choice of orbitals often changes a share by 10 to 60% of itself."}, "notes": ["Our DFT code projects the states on free atoms' orbitals, made orthogonal by Löwdin's method, and our own script averages over energy, so counts and shares are approximate.", "A shell's centre is the mean energy of the middle 80% of its filled states, over all its element's atoms, and its marks are the means around their 10% and 90% points. Its count includes its share of the bonds, so a formally empty shell has one too.", "Energies are from the valence-band top, and states are counted down to −17 eV. A shell may have gaps between its marks, so its centre is a mean and needn't be a level. Weight in a distant band can pull a mark far out, and the centre too.", "The U lowers the filled states of the shell that it acts on and raises the empty ones, so these figures depend on its size.", "The shares of the highest filled and the lowest empty state are means over any states that are degenerate with them. Those within 0.3 eV can differ, since a flatter band nearby can outweigh that state.", "The rest of the states lies in shells that aren't named, such as most elements' outer s, or in no orbital, as between the atoms. Most metals' empty p shells aren't projected on, so their neighbours' counts and shares take in part of that weight.", "The empty d shell of Cs isn't projected on, so the other atoms' shares take in part of that weight.", "These states are calculated without spin–orbit coupling, which would split Br 4p and Cs 5p.", "The remaining notes are on the crystal's structure and ground state.", "In our tests on five chlorides and bromides, the gap in r²SCAN with a U was up to 1.5 eV too narrow.", "r²SCAN+U+rVV10 can choose the wrong magnetic order, or give one to a crystal that really has none."], "structure": {"cell": {"a": 11.133}, "sites": [["Cs", "8c", 0.25, 0.25, 0.25], ["K", "4a", 0, 0, 0], ["Cr", "4b", 0.5, 0.5, 0.5], ["Br", "24e", 0.2744, 0, 0]], "relaxed_in": "r²SCAN+U+rVV10 (U = 1 eV on Cr)", "starting_structure": "a calculated one from the Alexandria database"}, "values": {"filled_shells": {"Cs 5p": {"electrons_per_atom": 6.0, "centre_eV": -6.7, "lower_mark_eV": -6.8, "upper_mark_eV": -6.7}, "K 3p": {"electrons_per_atom": 6.0, "centre_eV": -12.05, "lower_mark_eV": -12.5, "upper_mark_eV": -12.0}, "Cr 3d": {"electrons_per_atom": 4.5, "centre_eV": -2.08, "lower_mark_eV": -3.5, "upper_mark_eV": -0.5}, "Br 4p": {"electrons_per_atom": 5.6, "centre_eV": -1.31, "lower_mark_eV": -2.8, "upper_mark_eV": -0.3}}, "shares_within_0.3_eV_of_the_valence_band_top_percent": {"Br 4p": 99, "the rest": 1}, "shares_within_0.3_eV_of_the_conduction_band_bottom_percent": {"Cr 3d": 57, "Br 4p": 36, "the rest": 7}, "shares_of_the_highest_filled_state_percent": {"Br 4p": 100}, "shares_of_the_lowest_empty_state_percent": {"Cr 3d": 59, "Br 4p": 32, "the rest": 9}}, "ground_state": {"method": "r²SCAN+U+rVV10", "program": "our DFT code", "energy_above_hull_meV_per_atom": 20, "magnetic_order": "antiferromagnetic"}, "notes_on_the_results": {"notes": ["The highest energy at which Cs 5p holds most of the states is −6.62 eV, and the next band begins 2.80 eV above that. The highest energy at which K 3p holds most of the states is −12.02 eV, and the next band begins 5.20 eV above that.", "The remaining notes are on the crystal's structure and ground state.", "The spins lie 7.9 Å or more apart and hardly couple, so they would be paramagnetic at all but the lowest temperatures."]}, "run_times": {"this_property": ["Our DFT code, r²SCAN+U+rVV10 single point with density of states (20 atoms, 4×4×4 k-mesh, 9×9×9 k-mesh for the density of states, spin-polarised): 1.7 min on 16 vCPUs (Intel Xeon)."]}}